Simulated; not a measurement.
{"formula": "Ag3OsBr2Cl6", "space_group": "C2/m", "property": "relaxed structure and formation energy", "method": {"name": "r²SCAN+rVV10", "program": "dft"}, "notes": ["A learned potential took the relaxation's first steps, and DFT finished it. No distortion of lower symmetry was looked for, except any that an order of spins or orbitals brings, so the crystal may be unstable against one.", "The values with spin–orbit coupling rest on a further run, with no atom moved and the spins started along c. All the others leave it out.", "The hull is built from a list of measured and predicted phases of these elements, in the same method. Most of those were relaxed by a learned potential and then loosely by DFT, which in a few left the potential's cell as it was.", "In our tests the cohesive energies of 22 transition metals missed by 0.4 eV per atom on average, and a compound carries its elements' errors in proportion.", "A label such as Ag1 counts that element's sites, in the structure's order.", "The formation energy is relative to fcc Ag, hcp Os, solid Br₂ and Cl₂ molecules.", "Our list of phases has no other structure of this formula, so none was compared.", "Its gap is called direct or indirect in the zone of the magnetic cell, which is twice as large as the crystal's primitive cell and folds its bands.", "Without a U, the gap in r²SCAN+rVV10 of a compound with moments on an open d shell can be several times too narrow.", "The magnetic orders were compared without spin–orbit coupling, which is strong on Os, and can change which is lowest.", "r²SCAN+rVV10 can choose the wrong magnetic order, or give one to a crystal that really has none."], "structure": {"cell": {"a": 14.041, "b": 7.203, "c": 5.707, "beta": 93.93}, "sites": [["Ag", "2a", 0, 0, 0], ["Ag", "4f", 0.25, 0.25, 0.5], ["Os", "2d", 0, 0.5, 0.5], ["Br", "4i", 0.1817, 0, 0.1974], ["Cl", "4i", 0.3739, 0, 0.7418], ["Cl", "8j", 0.0773, 0.2708, 0.7259]], "relaxed_in": "r²SCAN+rVV10", "before_relaxation": {"source": "a calculated one from the Alexandria database", "space_group": "C2/m", "cell": {"a": 14.31, "b": 7.573, "c": 6.022, "beta": 98.76}, "sites": [["Ag", "2a", 0, 0, 0], ["Ag", "4f", 0.25, 0.25, 0.5], ["Os", "2d", 0, 0.5, 0.5], ["Br", "4i", 0.1748, 0, 0.2196], ["Cl", "4i", 0.3786, 0, 0.7189], ["Cl", "8j", 0.0802, 0.2811, 0.7254]]}}, "values": {"formation_energy_eV_per_atom": -0.608, "energy_above_hull_meV_per_atom": 6, "cohesive_energy_eV_per_atom": 3.02, "band_gap_eV": 0.05, "gap_is_direct": false, "least_direct_gap_eV": 0.19, "density_g_per_cm3": 5.11, "volume_Å3_per_atom": 23.99, "magnetic_order": "antiferromagnetic", "kind_of_order_is_decided_in_this_method": true, "net_moment_μB_per_formula_unit": 0.0, "formation_energy_with_spin_orbit_eV_per_atom": -0.608, "band_gap_with_spin_orbit_eV": 0.0, "dimensions_of_bonding": 3, "is_polar": false, "nearest_neighbours_Å": {"Os–Cl": 2.32, "Ag–Br": 2.63}, "neighbours": {"Ag1": "2 Br at 2.72 Å and 4 Cl at 2.77 Å [AgBr₂Cl₄ octahedron, angles 81 to 99°]", "Ag2": "2 Br at 2.63 Å and 4 Cl (2 at 2.80 and 2 at 2.83 Å) [AgBr₂Cl₄ octahedron, angles 71 to 109°]", "Os": "6 Cl at 2.32 Å [OsCl₆ octahedron]", "Br": "3 Ag (2 at 2.63 and 1 at 2.72 Å)", "Cl1": "1 Os at 2.32 Å and 2 Ag at 2.80 Å", "Cl2": "1 Os at 2.32 Å and 2 Ag at 2.77 and 2.83 Å"}, "shortest_distances_of_other_pairs_Å": {"Ag–Ag": 3.6, "Ag–Os": 3.95}, "lowest_mixture_of_other_formulas": [{"formula": "AgOsCl6", "space_group": "P4_2/m", "share_of_atoms": 0.667, "formation_energy_eV_per_atom": -0.704, "structure_is_by_analogy": true}, {"formula": "AgBr", "space_group": "Fm-3m", "share_of_atoms": 0.333, "formation_energy_eV_per_atom": -0.436, "structure_is_from": "the Materials Project"}], "energy_above_that_mixture_meV_per_atom": 6}, "notes_on_the_results": {"notes": ["Through its 2 Br and 4 Cl, Ag1 shares corners with 8 Ag (Ag–Br/Cl–Ag 124 to 127°) and 4 Os. Through its 2 Br and 4 Cl, Ag2 shares edges with 2 Ag and 2 Os, and corners with 4 Ag (Ag–Br/Cl–Ag 124 to 127°). Through its 6 Cl, Os shares edges with 4 Ag, and corners with 4 Ag.", "With spin–orbit coupling it has no gap, as the valence and conduction bands touch."], "on_the_method": {"known_error": "On compounds with a large volume per atom in our tests, it missed measured formation enthalpies by 0.06 eV per atom and volumes by 1.7% on average. Its competing phases and elements may have used any of our builds. Put on one zero, their energies agreed within 0.13 meV per atom in nine of ten, but about one magnetic run in fifty ended in another state."}}, "run_times": {"relaxation_and_ground_state": ["The learned potential PET-MAD, first guess at the structure, which DFT may not use (12 atoms): 13 s on 4 vCPUs (AMD EPYC).", "r²SCAN+rVV10 single point, 2 runs (12 atoms): 15 s (64 k-points, light settings) and 20 s (30 k-points, spin-polarised) on 4 vCPUs (Intel Xeon).", "r²SCAN+rVV10 single point, 21 runs (spin-polarised): from 7 s (12 atoms, 64 k-points, light settings) to 1.9 min (24 atoms, 180 k-points) on 16 vCPUs, summing to 7.7 min.", "r²SCAN+rVV10 relaxation (12 atoms, 144 k-points, spin-polarised, 6 steps): 56 s on 16 vCPUs (Intel Xeon).", "r²SCAN+rVV10 single point with band energies, 4 runs (24 atoms, spin-polarised): from 55 s (60 k-points, bands at 8 k-points) to 3.0 min (180 k-points, bands at 136 k-points) on 16 vCPUs (Intel Xeon), summing to 6.8 min.", "r²SCAN+rVV10+SOC single point with band energies (24 atoms, 60 k-points, bands at 8 k-points): 95 s on 16 vCPUs (Intel Xeon).", "Together these used 4.6 vCPU-hours."]}}